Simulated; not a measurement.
{"formula": "Sn2P2Se6", "space_group": "P2_1/c", "property": "dielectric response", "method": {"name": "r²SCAN perturbation theory for the field, and r²SCAN+rVV10 finite displacements for the vibrations, at 0 K", "program": "dft", "known_error": "In our tests against measurements, in r²SCAN, electronic permittivities of main-group and closed-shell compounds were typically 4% too high (65 crystals), and static ones over 40 were from 6 to 130% too high, the largest worst (8, mostly measured at room temperature)."}, "notes": ["In our tests on crystals that have gaps under 1.5 eV and no Pb or Bi, the electronic permittivity was up to 40% off.", "The indices and the reflectance, at normal incidence, hold well below the gap and above the vibrations, and the polarisability is by Clausius and Mossotti's relation. A single permittivity is a mean over directions, and the single index and the reflectance follow from the mean electronic permittivity. The principal indices are listed lowest first, and the birefringence is their spread.", "Tensors have x along a and y in the plane of a and b, and a Born tensor is that of the atom at its site's listed position, with a row for each direction of the field. An element's sites are numbered in the structure's order.", "The listed frequencies are harmonic, at Γ and transverse, with each degenerate set given once. Stability away from Γ wasn't calculated.", "The values leave out spin–orbit coupling.", "The remaining notes are on the crystal's structure and ground state.", "The gap in r²SCAN+rVV10 is typically 20 to 30% too narrow, by our tests."], "values": {"static_permittivity": 41.3, "electronic_permittivity": 9.98, "ionic_permittivity": 31.3, "refractive_index": 3.16, "principal_refractive_indices": [3.069, 3.154, 3.25], "birefringence": 0.181, "reflectance_below_the_gap": 0.269, "electronic_polarisability_Å3_per_formula_unit": 46.2, "static_permittivity_tensor": [[35.8, 0, -12.6], [0, 37.6, 0], [-12.6, 0, 50.4]], "electronic_permittivity_tensor": [[10.6, 0, 0.06], [0, 9.42, 0], [0.06, 0, 9.95]], "born_charges_e": [{"site": "Sn", "mean": 4.19, "tensor": [[4.54, 0.02, -0.39], [-0.13, 3.93, -0.45], [-0.27, -0.95, 4.11]]}, {"site": "P", "mean": 1.86, "tensor": [[2.56, -0.99, -0.08], [-1.15, 1.18, -0.91], [-0.14, -0.01, 1.86]]}, {"site": "Se1", "mean": -1.88, "tensor": [[-2.5, 0.06, 0.83], [0.48, -1.86, 0.06], [0.66, -0.3, -1.28]]}, {"site": "Se2", "mean": -2.16, "tensor": [[-2.44, 0.52, -0.47], [0.42, -1.23, -0.5], [-0.45, -0.42, -2.82]]}, {"site": "Se3", "mean": -2.01, "tensor": [[-2.16, 0.68, 0.11], [0.64, -2.01, -0.83], [0.21, -0.89, -1.86]]}], "infrared_active_frequencies_cm-1": [39, 41, 43, 63, 63, 72, 73, 75, 83, 87, 93, 99, 101, 108, 121, 129, 132, 156, 157, 174, 176, 292, 294, 421, 427, 448, 451], "permittivity_that_each_adds": [2.5, 12.7, 4.26, 1.94, 1.8, 2.55, 0.26, 1.76, 0.04, 1.3, 0.0, 0.11, 0.97, 0.14, 0.04, 0.12, 0.0, 0.12, 0.01, 0.13, 0.14, 0.07, 0.0, 0.17, 0.0, 0.11, 0.11], "other_optical_frequencies_cm-1": [37, 50, 52, 53, 54, 65, 66, 78, 84, 92, 99, 103, 109, 109, 119, 125, 129, 138, 149, 151, 159, 172, 217, 218, 429, 431, 452, 459, 470, 474], "highest_polar_longitudinal_frequency_cm-1": 459}, "structure": {"cell": {"a": 6.852, "b": 7.673, "c": 11.909, "beta": 124.36}, "sites": [["Sn", "4e", 0.2482, 0.128, 0.2891], ["P", "4e", 0.1224, 0.6062, 0.0673], ["Se", "4e", 0.1048, 0.1881, 0.9412], ["Se", "4e", 0.2912, 0.6985, 0.9646], ["Se", "4e", 0.3783, 0.0065, 0.7669]], "relaxed_in": "r²SCAN+rVV10", "starting_structure": "a measured one from the Crystallography Open Database"}, "ground_state": {"method": "r²SCAN+rVV10", "program": "dft", "energy_above_hull_meV_per_atom": 12, "magnetic_order": "none"}, "notes_on_the_results": {"notes": ["Of the 31.3 that the ions add to the mean permittivity, 12.7 comes from the vibration at 41 cm⁻¹ (kinetic energy 81% Sn and 18% Se), 4.26 from that at 43 cm⁻¹ (84% Sn and 15% Se) and 2.55 from that at 72 cm⁻¹ (56% Se, 32% Sn and 12% P). The lowest vibration that adds 0.1 or more is at 39 cm⁻¹ (55% Sn and 39% Se), and adds 2.50. The polar vibrations' mean frequency, weighted by what each adds and taken over inverse squares, is 48 cm⁻¹.", "The lowest optical vibration's kinetic energy is 86% Sn and 14% Se, and the highest one's 96% P.", "The structure's symmetry forbids piezoelectricity."]}, "run_times": {"this_property": ["r²SCAN+rVV10 finite-difference Γ-point phonons with their ground state (20 atoms, 36 k-points): 7.5 min on 16 vCPUs (AMD EPYC).", "r²SCAN DFPT permittivity and Born charges with their ground state (20 atoms, 36 k-points, further k-points of its own for the field's response): 3.1 min on 16 vCPUs (AMD EPYC).", "Together these used 2.8 vCPU-hours."]}}